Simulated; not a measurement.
{"formula": "Co2ZnAl3", "space_group": "P4/mmm", "property": "altermagnetism and spin splitting", "method": {"name": "r²SCAN", "program": "dft", "known_error": "Its classing of a given order agreed with a second analysis for all 137 antiferromagnets in our tests, so it is as sure as the calculated order and structure."}, "notes": ["The remaining notes are on the crystal's structure and ground state.", "r²SCAN puts the magnetic metals Cr, Fe and Co too low in energy beside many of their compounds, so one that has been made can seem unstable, most of all where that element is among its competing phases.", "r²SCAN can give a metal moments that are too large, or that the real one lacks, and can choose the wrong order."], "structure": {"cell": {"a": 2.915, "c": 8.833}, "sites": [["Co", "2g", 0, 0, 0.3369], ["Zn", "1a", 0, 0, 0], ["Al", "1d", 0.5, 0.5, 0.5], ["Al", "2h", 0.5, 0.5, 0.1936]], "relaxed_in": "r²SCAN", "starting_structure": "a calculated one from the Alexandria database"}, "values": {"is_altermagnet": false, "largest_spin_moment_within_a_sphere_μB": 0.83}, "ground_state": {"method": "r²SCAN", "program": "dft", "energy_above_hull_meV_per_atom": 52, "magnetic_order": "antiferromagnetic"}, "notes_on_the_results": {"notes": ["In the calculated order, spins are parallel out to 5.83 Å, and opposed in all of the Co–Co pairs at 5.95 Å and in none at 6.50 Å. The real crystal's pattern can be another.", "It isn't an altermagnet, since a translation takes one spin's atoms to the other's, which makes the two spins' bands the same at every k-point. None of the orders that were searched is one."]}}